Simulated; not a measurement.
{"property": "core-level binding energies and their shifts (XPS)", "surface": "bare cubic TaN(100), distorted", "species": "SF4 (sulfur tetrafluoride), after a reaction on the surface. It is split into S (bonded to the surface's Ta) and 4 × F (bonded to the surface's Ta). Within the adsorbate 4 S–F bonds opened.", "structure_from": "r²SCAN+rVV10 in our DFT code relaxed it, after a search with a learned potential. That search was for the whole adsorbate and met this product on the way, so other products may lie lower, and the barrier to it wasn't calculated. In that functional it lies at -13.49 eV from the clean slab and the free adsorbate.", "series": ["Core levels of the products of the adsorption of fluorinating gases on bare cubic TaN(100), distorted, changing the gas", "Core levels of the products of the adsorption of compounds of S on bare cubic TaN(100), distorted, changing the ligands", "Core levels of the products of the adsorption of the compounds MF4 on bare cubic TaN(100), distorted, changing the central atom M"], "slab": "The slab was cut from the bulk crystal, with 3 atomic layers. The lowest is held at the bulk's places. The best arrangements from annealing with the learned potential PET-MAD-S were at most 0.01 eV lower in DFT. Here its cell has 48 Ta, 48 N, S and 4 F in all, on 1.54 nm², which makes 0.65 of the added species per nm². Real cubic TaN has vacancies. This perfect, thin slab distorts, which lifts one top N in four and lowers the energy by about 0.17 eV for each top Ta. That pattern is this cell's, not a measured one, and an adsorbate can change it. The clean face is metastable, as a rearranged form of a slab of 64 atoms lies about 0.9 eV lower in r²SCAN+rVV10.", "definition": "A binding energy is the energy that takes one electron out of that atom's core shell, with the other electrons relaxed and the nuclei held, as in the main line of an X-ray photoelectron spectrum (XPS). It counts from the Fermi level. For a shift from a gas, the clean face's work function is added. A shift is this line less the other, so that a positive one is a higher binding energy. Its initial-state part is the change in the depth of the shell's Kohn–Sham level without a hole, and its final-state part is the rest, which is negative where the hole is better screened. Satellites, multiplets and vibrations are left out.", "method": "Plane-wave PAW DFT in VASP 6.6.1, in r²SCAN, RPBE and PBEsol, all on that one structure, with a cutoff of 450 eV, real-space projectors, Gaussian smearing of 0.15 eV, a Γ-centred 3×3 mesh, and the Coulomb kernel cut off across the vacuum. The PAW files are Ta_pv, N_GW, S_GW and F. Each energy is the difference of two self-consistent total energies, with and without the hole (ΔSCF). The hole is spherical and has no spin, and the rest of the core is frozen. The runs have no spin. The electron goes to the Fermi level. Our own classical correction, for a charge and its mirror image with the calculated dipole, takes out the repulsion of the hole's periodic images. Charges are Bader's, from critic2, and count the hole's own. They're only a rough guide to a shift, since a hole makes its atom's basin swell, and the border between two atoms of one element moves easily. So a species' gain of Bader electrons overstates what the hole draws from the slab, most of all where its atom is bonded to the surface. A bond here is a distance within about 0.4 Å of the sum of two covalent radii.", "scale": "The calculation gives only differences, so each functional is made to match one measured line of each element, which no shift depends on: S 2p3/2 at 170.2 eV in H2S gas (as given by Jolly, 1980); F 1s at 694.31 eV in HF gas (as given by Beach, 1985); Ta 4f7/2 at 21.6 eV from the Fermi level in tantalum (as given by the X-Ray Data Booklet); N 1s at 405.52 eV in NH3 gas (as given by Jana and Herbert, 2023).", "known_errors": "Our lab check was on faces of metals, clean and with atoms or small molecules. r²SCAN missed 19 measured shifts of the substrate's own top atoms by 0.07 eV on average, or 20% of their mean size (RPBE by 0.06 eV and PBEsol by 0.06 eV), and by 0.1 at most, and had the right sign in 15 of the 15 of 0.2 eV or more. It missed 34 binding energies by 0.20 eV on average, or 0.05% (RPBE by 0.26 eV and PBEsol by 0.27 eV), and by 0.7 at most. In a change of those from one species or surface to another it missed by 0.29 eV, or 23% of the changes' mean size. That met our own marks. It had no case like this one, with such a species on this sort of substrate, so these values' errors may be larger. The scale of Ta is set in a metallic crystal, and carries over to other materials less well. On such scales r²SCAN's binding energies of gases were off from measurements by -0.1 to +0.1 eV for Sn, -1.2 to -0.3 eV for Ti, -1.1 to -0.3 eV for Cr, +0.3 to +0.4 eV for Fe and +0.2 to +0.9 eV for Co (at most 0.3%), and no other element was tested. A distance between such a line and another element's has that error too, and shifts between like compounds should be surer. On the molecules by which we chose the PAW files, r²SCAN's shifts differed on average from those of all-electron PySCF, whose whole core relaxes, by 0.29 eV for S (6%; 6 molecules; 0.05 eV in the final-state part alone), 0.03 eV for F (3%; 8 molecules; 0.01 eV in the final-state part alone), 0.19 eV for Ta (6%; 3 molecules; 0.07 eV in the final-state part alone) and 0.04 eV for N (1%; 8 molecules; 0.02 eV in the final-state part alone). In tests on Al, Cu or Ru, a line moved by 0.02 eV on average and 0.07 at most with the holes twice as far apart, at the same coverage (6 holes, in PBEsol); by 0.01 eV on average and 0.02 at most with a finer k-mesh (6 holes, in PBEsol); by 0.04 eV on average and 0.14 at most with a cutoff of 600 eV and exact projectors (6 holes, in r²SCAN). At the top of a tall species the holes' distance moved one by 0.11 eV. No thicker slab of a metal was tested. No shift of a surface species from a free molecule was checked against measurements, and such a one also has the error of the face's vacuum level. The lines are for this coverage, and include the field of the species in the other cells. In three PBEsol tests outside metals, a quarter of the coverage moved a line by 0.14 to 0.37 eV, or 14 to 27% of the species' change to the vacuum level. A line also depends on its structure: bonds 0.02 Å shorter moved one molecule's Hf 4f by 0.22 eV.", "substrate": {"about": "Its own lines are of a hole in a supercell of 128 atoms of the bulk crystal, at the slab's calculated lattice. The scales' crystals have lattices of their own, so even a pure metal's line can differ a little from the one that sets its scale.", "doubt": "Ta's levels in the clean slab's middle lie 0.8 eV higher than the bulk's, from the Fermi level in r²SCAN. So the slab is probably too thin, or too distorted, and its lines and shifts may be off by as much.", "binding_energy_eV": {"Ta 4f7/2": {"r²SCAN": 24.02, "RPBE": 23.92, "PBEsol": 23.89}, "N 1s": {"r²SCAN": 398.42, "RPBE": 398.45, "PBEsol": 398.64}}, "clean_face's_work_function_eV": {"r²SCAN": 3.28, "RPBE": 3.18, "PBEsol": 3.49}, "work_function_with_the_species_in_r²SCAN_eV": 4.68}, "lines": [{"line": "S 2p3/2", "atom": "S1", "which_is": "S, bonded to Ta of the surface", "atoms_like_it_with_itself": 1, "bond_lengths_ang": {"surface Ta": [2.15]}, "height_over_the_clean_face's_outermost_heavy_atom_ang": 2.1, "binding_energy_eV": {"r²SCAN": 160.8, "RPBE": 160.82, "PBEsol": 160.89}, "shifts": [{"from": "free SF4's S bonded to 4 F", "eV": {"r²SCAN": -13.33, "RPBE": -12.99, "PBEsol": -12.66}, "initial-state_part_in_r²SCAN_eV": -8.97, "final-state_part_in_r²SCAN_eV": -4.36}], "in_r²SCAN": {"bader_charge_without_and_with_the_hole_e": [-0.66, -0.45], "species'_gain_of_bader_electrons_with_the_hole": 0.83, "correction_for_the_hole's_images_already_included_eV": -0.01}}, {"line": "F 1s", "atom": "F2", "which_is": "F, bonded to Ta of the surface", "atoms_like_it_with_itself": 4, "bond_lengths_ang": {"surface Ta": [1.89]}, "height_over_the_clean_face's_outermost_heavy_atom_ang": 1.4, "binding_energy_eV": {"r²SCAN": 684.18, "RPBE": 684.14, "PBEsol": 684.17}, "shifts": [{"from": "free SF4's F bonded to S (the mean of 4 such atoms, at 693.94 eV in r²SCAN, which lie from 692.80 to 695.08)", "eV": {"r²SCAN": -6.48, "RPBE": -6.38, "PBEsol": -6.22}, "initial-state_part_in_r²SCAN_eV": -3.29, "final-state_part_in_r²SCAN_eV": -3.19}], "in_r²SCAN": {"bader_charge_without_and_with_the_hole_e": [-0.67, 0.0], "species'_gain_of_bader_electrons_with_the_hole": 0.42, "range_of_the_like_atoms'_initial-state_shifts_from_this_one_eV": [-0.08, 0.08], "correction_for_the_hole's_images_already_included_eV": -0.01}}, {"line": "Ta 4f7/2", "atom": "Ta3", "which_is": "surface Ta bonded to 5 N, and to S of the species", "atoms_like_it_with_itself": 1, "bond_lengths_ang": {"N": [2.17, 2.17, 2.21, 2.26, 2.69], "species S": [2.15]}, "height_over_the_clean_face's_outermost_heavy_atom_ang": -0.1, "binding_energy_eV": {"r²SCAN": 24.51, "RPBE": 24.25, "PBEsol": 24.17}, "shifts": [{"from": "the substrate's own line", "eV": {"r²SCAN": 0.49, "RPBE": 0.34, "PBEsol": 0.28}, "initial-state_part_in_r²SCAN_eV": -0.03, "final-state_part_in_r²SCAN_eV": 0.52}], "in_r²SCAN": {"bader_charge_without_and_with_the_hole_e": [2.18, 1.76], "correction_for_the_hole's_images_already_included_eV": 0.0}}, {"line": "Ta 4f7/2", "atom": "Ta4", "which_is": "surface Ta bonded to 5 N, and to F of the species", "atoms_like_it_with_itself": 4, "bond_lengths_ang": {"N": [2.18, 2.22, 2.25, 2.27, 2.3], "species F": [1.89]}, "height_over_the_clean_face's_outermost_heavy_atom_ang": -0.5, "binding_energy_eV": {"r²SCAN": 24.43, "RPBE": 24.24, "PBEsol": 24.19}, "shifts": [{"from": "the substrate's own line", "eV": {"r²SCAN": 0.41, "RPBE": 0.32, "PBEsol": 0.3}, "initial-state_part_in_r²SCAN_eV": 0.3, "final-state_part_in_r²SCAN_eV": 0.11}], "in_r²SCAN": {"bader_charge_without_and_with_the_hole_e": [2.21, 1.72], "range_of_the_like_atoms'_initial-state_shifts_from_this_one_eV": [-0.16, 0.15], "correction_for_the_hole's_images_already_included_eV": 0.0}}], "agreement_of_the_functionals": {"shifts_whose_sign_they_agree_on": 4, "shifts_whose_sign_they_disagree_on": 0, "their_mean_span": "0.31 eV, or 6% of the shifts' mean size"}, "clean_face's_top_atoms'_binding_energies_in_r²SCAN_eV": ["Ta bonded to 5 N, 0.7 Å deep: 23.85"], "structure": {"about": "In Å, with z along the outward normal. The atoms with lines are numbered, and the rest of the species and the slab's nearest atoms follow.", "cell_ang": [[12.409, 0.0, 0.0], [0.0, 12.409, 0.0], [0.0, 0.0, 17.0]], "atoms": ["S1 0.00 0.00 0.00", "F2 0.14 3.25 -0.69", "Ta3 0.16 0.08 -2.14", "Ta4 3.26 -2.97 -2.58", "F 3.39 -2.93 -0.70", "F -2.78 -2.92 -0.67", "F 3.43 0.12 -0.73", "Ta 3.27 0.05 -2.60", "Ta 0.29 3.24 -2.57", "Ta -2.96 -2.92 -2.56", "N 1.69 -1.40 -2.57", "N -1.31 -1.42 -2.68", "N 1.82 -4.60 -2.37", "N -1.32 1.64 -2.70", "N 4.91 -1.44 -2.66", "N 1.74 1.62 -2.60", "N 3.34 -3.18 -4.85", "N 4.92 -4.56 -2.65", "N 0.24 -0.02 -4.83", "N 1.77 -7.59 -2.33", "N -4.53 -1.40 -2.31", "N -1.35 4.78 -2.61", "N 4.90 1.69 -2.66", "N -4.41 -4.58 -2.45", "Ta 0.33 -3.08 -2.80", "N -1.30 -4.56 -2.63", "Ta 1.93 -1.42 -4.82", "Ta 4.65 -1.44 -4.83", "Ta 1.65 -4.52 -4.72", "Ta 3.28 -6.16 -2.76", "Ta -2.98 0.02 -2.77"]}, "run_times": ["the ground state of a slab in VASP, in PBEsol and then RPBE and then r²SCAN (101 atoms): 2,380 s on 16 vCPUs (Intel Xeon).", "a core hole of a slab in VASP, in PBEsol and then RPBE and then r²SCAN, 4 runs (101 atoms): 2,014 to 3,082 s each on 16 vCPUs (AMD EPYC, Intel Xeon)."]}